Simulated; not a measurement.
{"material": "amorphous SiO₂/largely crystalline HfO₂ with an oxide layer of 75% Ga and 25% Ti", "family": "dipole layers between amorphous silica and largely crystalline hafnia", "design": {"dopant": "Ga", "codopant": "Ti", "share": 25}, "added_cations_1e14_per_cm2": {"Ga": 5.44, "Ti": 1.81}, "method": "Learned potentials made this structure. NEP89 quenched the two films, and PET-MAD relaxed them, and then, with every mass set to 25 u, melted the middle of the stack at 5000 K, held it at 3200 K for 4.5 ps, cooled it to 1400 K in 9 ps and then to 100 K, and relaxed it. r²SCAN at 500 eV (PAW, Γ point, dipole correction) then relaxed it for up to 12 steps, towards 0.12 eV/Å. Atoms tagged 0 stayed where the potentials put them, and those tagged 2 moved as one body. The undoped stacks' and crystalline oxides' values were calculated beforehand in the DFT code, with the same PAW files. A threshold shift is the vacuum step of a blank, which is the same stack with a layer of HfO₂, less this stack's.", "check_against_measurements": "This method missed its check: for six elements, differences between mean shifts were 0.32 V off, where 0.25 was allowed and predicting no change gives 0.44. That supports a large change's direction, and not its size. The other quantities are unchecked. No measured shift was compared for Ga. Measured with Ti alone, in other stacks: about +0.25 V for 1 nm of its oxide (Maeng et al., Applied Physics Letters 96, 082905, 2010).", "limits": "There is no silicon channel, gate metal or fixed charge, and the layer was put at the interface by hand. The potentials have no explicit long-range electrostatics. PET-MAD's energies favour large dipoles more than r²SCAN's do, so it probably exaggerates differences between layers. The slab's free faces can set its gap. The melt's height is fixed by an assumed volume for each oxide, which the added thickness mostly repeats.", "note": "This is one small glass. Its step scatters from glass to glass by 0.6 to 1.2 V, depending on the layer, so only the mean of many is a prediction. A state's shares are as the DFT code divides it among the atoms, and another division would give other shares.", "zero_of_the_shifts": "The blank only adds HfO₂ to HfO₂, which should shift nothing, yet its vacuum step lies 0.26 ± 0.05 V from that of the stack with no layer, for an unknown cause. So the zero of these shifts is unsure by about that much, and those from the blank were mostly more negative than the measured ones.", "threshold_shift_of_all_cells_V": {"mean": 0.077, "standard_error": 0.066, "cells": 128, "mean_from_the_stack_with_no_layer": 0.342}, "r2SCAN": {"vacuum_step_hafnia_less_silica_eV": -2.945, "slab_gap_eV": 2.588, "highest_filled_state_shares": {"O": 0.94, "Si": 0.01, "Hf": 0.01, "Ga": 0.04, "Ti": 0.0}, "lowest_empty_state_shares": {"O": 0.2, "Si": 0.0, "Hf": 0.04, "Ga": 0.0, "Ti": 0.76}, "threshold_shift_V": 1.452, "largest_force_left_eV_per_angstrom": 0.08, "dopants": {"Ga": {"effective_coordination_number": 3.96, "oxygen_bond_angstrom": 1.85, "share_of_its_oxygens_on_Si": 0.26, "share_of_its_oxygens_on_Hf": 0.7}, "Ti": {"effective_coordination_number": 4.16, "oxygen_bond_angstrom": 1.855, "share_of_its_oxygens_on_Si": 0.0, "share_of_its_oxygens_on_Hf": 0.88}}, "Si_O_Si_bridges": 44, "oxygens_on_one_Si": 8, "O_O_bonds": 0}, "HSE06_on_that_structure": {"vacuum_step_hafnia_less_silica_eV": -3.108, "slab_gap_eV": 3.873}, "structure_from_the_learned_potentials": {"cell_angstrom": [10.5, 10.5, 29.0], "elements": "O Si Si O O Si Si O O Si O O Si O O O O O Si O O O O O O O O O Si O O Si O O O Si Si O O O Si O O O Si O O Si O O Si Si Si O Si O O O O Si O O Si Si Si O Si Si O O O O Hf Hf O Hf Hf O O O Hf Hf O O O O O O O O O O Hf O O O Hf Hf Hf O O O O O O Hf O Hf O O O O O O O O O Hf Hf Hf O O O Hf O O O Hf O O Hf Hf Hf O O Hf O O Hf O O Hf O Hf Ga O Ga O O O O O Ga O Ga Ti Ga O O Ga O O O Ti O", "tags": "100010111110100100110000101010101110111100001000010111000110101000100110121112112212122212122221121221112221121211222221211111121211212222111122111111111111111111111", "positions_angstrom": [[7.292, 10.408, 9.652], [2.773, 7.508, 6.262], [5.548, 6.995, 7.066], [3.584, 1.217, 8.007], [10.341, 9.205, 12.551], [3.217, 6.475, 8.772], [10.39, 4.876, 10.73], [2.395, 1.754, 10.246], [4.071, 10.41, 10.63], [4.682, 10.039, 12.102], [8.21, 2.336, 9.72], [2.497, 7.604, 7.862], [10.268, 0.102, 11.744], [8.548, 8.969, 6.104], [0.393, 4.509, 6.841], [7.743, 8.496, 11.445], [6.854, 7.806, 7.578], [10.115, 5.268, 9.204], [3.785, 1.236, 9.651], [4.13, 0.131, 13.549], [9.142, 8.653, 8.674], [6.147, 5.694, 6.305], [2.276, 0.732, 5.875], [8.913, 0.657, 7.641], [0.784, 3.566, 10.769], [10.33, 0.14, 5.497], [10.297, 0.08, 10.115], [8.212, 4.478, 7.548], [7.455, 10.036, 11.179], [4.796, 1.503, 5.725], [8.993, 4.471, 11.39], [2.027, 4.667, 6.794], [2.876, 6.797, 10.297], [4.699, 8.435, 12.287], [5.062, 2.169, 9.964], [0.05, 9.358, 9.095], [5.303, 3.774, 9.762], [0.712, 1.309, 12.227], [5.019, 10.116, 16.156], [2.159, 7.959, 12.454], [6.69, 4.342, 7.005], [7.545, 0.778, 5.381], [4.416, 7.71, 6.11], [2.776, 3.269, 6.385], [3.885, 9.878, 15.003], [5.593, 3.934, 8.148], [2.401, 5.958, 5.827], [9.656, 5.201, 7.656], [9.346, 6.672, 7.045], [7.658, 2.618, 12.433], [8.824, 0.057, 6.109], [1.684, 2.466, 11.518], [1.571, 7.345, 11.081], [0.862, 8.328, 10.026], [1.202, 10.078, 6.202], [2.55, 5.073, 8.283], [4.798, 6.534, 8.426], [0.541, 6.15, 11.482], [4.13, 4.525, 10.54], [6.364, 1.635, 6.138], [6.65, 4.214, 10.518], [6.475, 1.238, 7.72], [7.891, 3.349, 11.028], [3.366, 1.736, 6.492], [7.773, 1.135, 8.704], [0.888, 9.844, 7.793], [3.586, 7.578, 13.156], [8.456, 7.984, 7.37], [6.737, 3.186, 5.893], [2.626, 3.134, 12.604], [6.222, 0.13, 12.099], [1.851, 8.677, 5.609], [4.465, 3.238, 19.428], [4.539, 2.165, 23.193], [9.275, 6.674, 16.357], [8.237, 3.438, 19.393], [1.09, 8.476, 19.506], [2.788, 1.017, 23.617], [1.476, 8.7, 17.661], [9.24, 1.557, 14.86], [2.786, 10.082, 22.09], [6.291, 10.081, 22.088], [6.581, 1.826, 15.473], [4.538, 3.418, 21.612], [2.834, 9.797, 19.913], [6.291, 8.708, 23.558], [9.789, 8.707, 23.57], [8.05, 8.67, 21.607], [6.177, 9.738, 19.898], [2.786, 6.269, 23.619], [7.901, 5.044, 18.135], [4.539, 0.693, 21.802], [9.786, 4.827, 22.094], [8.038, 5.946, 21.799], [6.29, 1.016, 23.616], [2.684, 7.262, 19.887], [7.897, 8.643, 19.449], [4.538, 7.416, 23.19], [9.829, 5.784, 18.009], [1.03, 8.67, 21.607], [8.041, 3.42, 21.61], [9.713, 7.453, 19.16], [4.346, 7.242, 18.01], [4.041, 2.722, 16.006], [1.038, 0.697, 21.801], [2.785, 4.829, 22.097], [4.537, 5.943, 21.804], [0.985, 3.557, 19.43], [6.29, 4.044, 19.896], [6.29, 3.458, 23.564], [7.996, 1.702, 18.244], [8.041, 0.696, 21.798], [1.315, 5.369, 18.166], [0.356, 0.932, 17.199], [1.037, 3.418, 21.614], [2.784, 8.709, 23.558], [6.288, 6.268, 23.617], [8.041, 2.163, 23.192], [6.288, 4.83, 22.094], [6.04, 5.964, 17.727], [4.54, 8.668, 21.607], [2.46, 2.465, 18.538], [6.594, 7.2, 19.304], [6.354, 0.779, 17.189], [5.347, 3.605, 13.337], [9.781, 9.904, 19.79], [9.786, 4.768, 19.989], [8.04, 7.416, 23.19], [6.339, 4.784, 15.918], [9.784, 3.456, 23.568], [7.643, 1.227, 13.796], [2.417, 2.001, 16.566], [1.035, 7.417, 23.191], [2.812, 4.488, 20.053], [9.785, 6.264, 23.619], [9.789, 10.078, 22.092], [9.788, 1.012, 23.619], [1.036, 5.944, 21.803], [4.391, 8.569, 19.552], [5.194, 1.666, 18.468], [10.082, 9.106, 15.489], [8.274, 8.557, 15.816], [2.788, 3.458, 23.569], [1.038, 2.163, 23.196], [0.924, 9.799, 16.356], [3.591, 8.319, 14.654], [3.988, 4.374, 12.406], [10.0, 2.196, 19.888], [6.845, 7.152, 16.352], [8.238, 7.038, 14.057], [9.01, 4.278, 15.209], [1.153, 3.072, 15.546], [9.692, 0.891, 18.645], [7.733, 9.603, 17.549], [5.42, 3.409, 15.072], [7.926, 5.721, 15.308], [8.736, 8.42, 12.959], [8.641, 0.42, 11.959], [7.727, 9.664, 14.23], [3.025, 5.922, 18.622], [3.841, 6.023, 13.233], [4.4, 4.708, 18.066], [9.997, 3.584, 17.756], [9.931, 2.87, 15.914], [2.504, 0.09, 15.673]]}, "structure_after_r2SCAN": {"cell_angstrom": [10.5, 10.5, 29.0], "elements": "O Si Si O O Si Si O O Si O O Si O O O O O Si O O O O O O O O O Si O O Si O O O Si Si O O O Si O O O Si O O Si O O Si Si Si O Si O O O O Si O O Si Si Si O Si Si O O O O Hf Hf O Hf Hf O O O Hf Hf O O O O O O O O O O Hf O O O Hf Hf Hf O O O O O O Hf O Hf O O O O O O O O O Hf Hf Hf O O O Hf O O O Hf O O Hf Hf Hf O O Hf O O Hf O O Hf O Hf Ga O Ga O O O O O Ga O Ga Ti Ga O O Ga O O O Ti O", "tags": "100010111110100100110000101010101110111100001000010111000110101000100110121112112212122212122221121221112221121211222221211111121211212222111122111111111111111111111", "positions_angstrom": [[7.275, 10.386, 9.597], [2.773, 7.508, 6.262], [5.548, 6.995, 7.066], [3.584, 1.217, 8.007], [10.325, 9.189, 12.498], [3.217, 6.475, 8.772], [10.37, 4.86, 10.722], [2.399, 1.726, 10.276], [4.045, 10.346, 10.548], [4.65, 9.947, 12.003], [8.212, 2.332, 9.713], [2.497, 7.604, 7.862], [10.238, 0.096, 11.713], [8.548, 8.969, 6.104], [0.393, 4.509, 6.841], [7.749, 8.43, 11.324], [6.854, 7.806, 7.578], [10.115, 5.268, 9.204], [3.775, 1.221, 9.636], [4.091, 0.053, 13.441], [9.142, 8.653, 8.674], [6.147, 5.694, 6.305], [2.276, 0.732, 5.875], [8.913, 0.657, 7.641], [0.759, 3.547, 10.76], [10.33, 0.14, 5.497], [10.309, 0.097, 10.094], [8.212, 4.478, 7.548], [7.438, 9.965, 11.098], [4.796, 1.503, 5.725], [8.974, 4.462, 11.391], [2.027, 4.667, 6.794], [2.853, 6.769, 10.3], [4.675, 8.348, 12.208], [5.058, 2.144, 9.975], [0.05, 9.358, 9.095], [5.292, 3.751, 9.743], [0.671, 1.297, 12.23], [4.858, 10.031, 16.075], [2.127, 7.944, 12.425], [6.69, 4.342, 7.005], [7.545, 0.778, 5.381], [4.416, 7.71, 6.11], [2.776, 3.269, 6.385], [3.784, 9.798, 14.872], [5.593, 3.934, 8.148], [2.401, 5.958, 5.827], [9.656, 5.201, 7.656], [9.346, 6.672, 7.045], [7.627, 2.582, 12.381], [8.824, 0.057, 6.109], [1.647, 2.444, 11.514], [1.539, 7.321, 11.058], [0.853, 8.318, 10.017], [1.202, 10.078, 6.202], [2.55, 5.073, 8.283], [4.798, 6.534, 8.426], [0.504, 6.141, 11.483], [4.092, 4.498, 10.477], [6.364, 1.635, 6.138], [6.63, 4.217, 10.505], [6.475, 1.238, 7.72], [7.872, 3.349, 10.996], [3.366, 1.736, 6.492], [7.773, 1.135, 8.704], [0.888, 9.844, 7.793], [3.554, 7.506, 13.078], [8.456, 7.984, 7.37], [6.737, 3.186, 5.893], [2.566, 3.122, 12.614], [6.187, 0.045, 12.006], [1.851, 8.677, 5.609], [4.281, 3.203, 19.147], [4.368, 2.103, 22.9], [9.105, 6.571, 16.095], [8.073, 3.373, 19.12], [0.922, 8.407, 19.216], [2.617, 0.954, 23.324], [1.374, 8.602, 17.388], [9.134, 1.434, 14.717], [2.614, 10.02, 21.796], [6.12, 10.019, 21.795], [6.456, 1.738, 15.342], [4.367, 3.356, 21.318], [2.659, 9.745, 19.631], [6.12, 8.646, 23.265], [9.618, 8.645, 23.276], [7.878, 8.608, 21.313], [6.011, 9.68, 19.602], [2.615, 6.207, 23.325], [7.76, 4.964, 17.868], [4.368, 0.631, 21.509], [9.615, 4.765, 21.801], [7.867, 5.884, 21.505], [6.118, 0.954, 23.323], [2.51, 7.202, 19.604], [7.742, 8.55, 19.18], [4.367, 7.353, 22.897], [9.672, 5.706, 17.734], [0.859, 8.607, 21.313], [7.87, 3.358, 21.316], [9.553, 7.386, 18.864], [4.201, 7.179, 17.754], [3.913, 2.596, 15.811], [0.866, 0.635, 21.508], [2.614, 4.767, 21.803], [4.366, 5.881, 21.51], [0.832, 3.487, 19.144], [6.113, 4.051, 19.598], [6.119, 3.395, 23.271], [7.858, 1.619, 18.032], [7.869, 0.634, 21.505], [1.155, 5.296, 17.873], [0.258, 0.832, 16.97], [0.866, 3.356, 21.321], [2.613, 8.647, 23.265], [6.117, 6.206, 23.324], [7.869, 2.101, 22.898], [6.117, 4.768, 21.8], [5.887, 5.864, 17.492], [4.368, 8.606, 21.313], [2.317, 2.394, 18.288], [6.447, 7.118, 19.063], [6.216, 0.69, 17.039], [5.304, 3.506, 13.169], [9.634, 9.839, 19.53], [9.623, 4.699, 19.708], [7.869, 7.353, 22.896], [6.189, 4.697, 15.713], [9.613, 3.393, 23.274], [7.512, 1.144, 13.658], [2.256, 1.916, 16.313], [0.864, 7.354, 22.897], [2.629, 4.452, 19.772], [9.614, 6.202, 23.325], [9.617, 10.015, 21.798], [9.617, 0.95, 23.326], [0.865, 5.882, 21.509], [4.222, 8.535, 19.248], [5.071, 1.629, 18.284], [9.942, 8.964, 15.287], [8.12, 8.453, 15.617], [2.617, 3.396, 23.276], [0.866, 2.1, 22.903], [0.788, 9.706, 16.095], [3.548, 8.233, 14.572], [3.928, 4.333, 12.314], [9.856, 2.134, 19.622], [6.685, 7.065, 16.138], [8.096, 6.958, 13.833], [8.842, 4.191, 14.904], [1.024, 3.025, 15.313], [9.561, 0.825, 18.382], [7.603, 9.524, 17.325], [5.297, 3.297, 14.899], [7.763, 5.629, 15.046], [8.742, 8.346, 12.828], [8.601, 0.369, 11.894], [7.604, 9.58, 14.073], [2.854, 5.886, 18.305], [3.78, 5.951, 13.182], [4.208, 4.647, 17.77], [9.832, 3.507, 17.489], [9.794, 2.829, 15.644], [2.373, 0.009, 15.444]]}, "run_times": ["melt and quench of 2 cells with the learned potential PET-MAD, 64 runs (165 atoms): 2,139 to 5,651 s each on 4 vCPUs (AMD EPYC, Intel Xeon).", "r²SCAN relaxation, 128 runs (165 atoms): 107 to 778 s each on 16 vCPUs (AMD EPYC, Intel Xeon).", "HSE06 single point, 4 runs (165 atoms): 545 to 797 s each on 16 vCPUs (AMD EPYC)."]}